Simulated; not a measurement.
{"formula": "RbLiZnS2", "space_group": "I-4m2", "property": "electric field gradients and quadrupole couplings", "method": {"name": "r²SCAN", "program": "dft", "known_error": "In our tests on 74 crystals, 83 quadrupole couplings of various elements lay typically 10% from the measured ones, and within 25% four times in five, though small ones can be far off."}, "notes": ["The gradients are for atoms at rest. Vzz is the tensor's principal value of largest size. A coupling is the size of eQVzz/h, for the isotope's tabulated quadrupole moment Q (Stone, IAEA, INDC(NDS)-0833, 2021).", "The remaining notes are on the crystal's structure and ground state.", "The gap in r²SCAN is typically 20 to 30% too narrow, by our tests."], "caution": "Some of these results are doubtful; see the notes after them.", "values": {"sites": {"Rb": {"Vzz_1e21_V_per_m2": -1.28, "asymmetry": 0.0, "isotope": "87Rb", "quadrupole_coupling_size_MHz": 4.14, "highest_NQR_line_MHz": 2.07}, "Li": {"Vzz_1e21_V_per_m2": -0.034, "asymmetry": 0.0, "isotope": "7Li", "quadrupole_coupling_size_MHz": 0.033, "highest_NQR_line_MHz": 0.017}, "Zn": {"Vzz_1e21_V_per_m2": 2.05, "asymmetry": 0.0, "Vzz_axis": "along c", "isotope": "67Zn", "quadrupole_coupling_size_MHz": 6.05, "highest_NQR_line_MHz": 1.81}, "S": {"Vzz_1e21_V_per_m2": 7.29, "asymmetry": 0.89, "isotope": "33S", "quadrupole_coupling_size_MHz": 12.2, "highest_NQR_line_MHz": 6.87}}}, "structure": {"cell": {"a": 3.985, "c": 13.603}, "sites": [["Rb", "2a", 0, 0, 0], ["Li", "2c", 0, 0.5, 0.25], ["Zn", "2d", 0, 0.5, 0.75], ["S", "4e", 0, 0, 0.3472]], "relaxed_in": "r²SCAN", "starting_structure": "a calculated one from the Materials Project"}, "ground_state": {"method": "r²SCAN", "program": "dft", "energy_above_hull_meV_per_atom": 0, "magnetic_order": "none"}, "notes_on_the_results": {"notes": ["Where the asymmetry is near 1, Vzz's sign and axis say little."]}, "run_times": {"this_property": ["r²SCAN single point with electric field gradients (5 atoms, 400 k-points): 4 s on 4 vCPUs (AMD EPYC)."]}}